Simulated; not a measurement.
{"series": "Ions by the loss of NHtBu from M(NH2)(NHtBu), in the gas", "what_changes": "the central atom, M", "about": "These values are gathered from the members' own records, and the series may have further members that aren't given here. A pair of members is compared in the methods that have both. The methods disagree on it if two put it in opposite orders, each by more than any stated margin, and it's otherwise too close to tell if one is within that margin. Signs are counted likewise. A percentage is null where the mean size is within the margin. Agreement between methods doesn't show that they're right.", "quantities": [{"quantity": "the threshold at 0 K of dissociative attachment, with the electron on what is lost, in eV", "methods_and_checks": ["A threshold is the least energy that an electron has to bring for the parts at rest, with no barrier or resonance calculated, and a negative one means that the step gives out energy. Single points in PySCF, in a triple-zeta basis with diffuse functions (quadruple zeta for CCSD(T)), on ωB97X-D3(BJ) structures, with a shared spin–orbit shift and, unless the value is vertical, zero-point energy. A member may never have been made. Each ion has the lowest form that any start reached. Other isomers weren't searched for, and may lie lower. Thresholds of attachment aren't checked against measurements."], "members": [{"member": "e⁻ + Mg(NH2)(NHtBu) → Mg(NH2) + NHtBu⁻", "ωB97M-V": 2.67, "PBE0-D3(BJ)": 2.51, "r²SCAN-D4": 2.43, "B2GP-PLYP-D3(BJ)": 2.6, "CCSD(T)": 2.61}, {"member": "e⁻ + Se(NH2)(NHtBu) → Se(NH2) + NHtBu⁻", "ωB97M-V": 1.42, "PBE0-D3(BJ)": 1.5, "r²SCAN-D4": 1.35, "B2GP-PLYP-D3(BJ)": 1.43, "CCSD(T)": 1.43}, {"member": "e⁻ + Te(NH2)(NHtBu) → Te(NH2) + NHtBu⁻", "ωB97M-V": 1.39, "PBE0-D3(BJ)": 1.47, "r²SCAN-D4": 1.3, "B2GP-PLYP-D3(BJ)": 1.42, "CCSD(T)": 1.39}], "agreement": {"margin": 0.05, "all methods": {"on_each_member's_sign": {"agree": 3, "disagree": 0}, "on_each_pair's_order": {"agree": 2, "disagree": 0, "too_close_to_tell": 1}}, "PBE0-D3(BJ) against ωB97M-V": {"on_each_member's_sign": {"agree": 3, "disagree": 0}, "on_each_pair's_order": {"agree": 2, "disagree": 0, "too_close_to_tell": 1}, "mean_difference": 0.0, "mean_absolute_difference_as_percent_of_the_mean_size": 5.8, "mean_absolute_difference_in_changes_between_members_as_percent_of_their_mean_size": 18.8}, "r²SCAN-D4 against ωB97M-V": {"on_each_member's_sign": {"agree": 3, "disagree": 0}, "on_each_pair's_order": {"agree": 2, "disagree": 0, "too_close_to_tell": 1}, "mean_difference": -0.133, "mean_absolute_difference_as_percent_of_the_mean_size": 7.3, "mean_absolute_difference_in_changes_between_members_as_percent_of_their_mean_size": 13.3}, "B2GP-PLYP-D3(BJ) against ωB97M-V": {"on_each_member's_sign": {"agree": 3, "disagree": 0}, "on_each_pair's_order": {"agree": 2, "disagree": 0, "too_close_to_tell": 1}, "mean_difference": -0.01, "mean_absolute_difference_as_percent_of_the_mean_size": 2.0, "mean_absolute_difference_in_changes_between_members_as_percent_of_their_mean_size": 7.8}, "CCSD(T) against ωB97M-V": {"on_each_member's_sign": {"agree": 3, "disagree": 0}, "on_each_pair's_order": {"agree": 2, "disagree": 0, "too_close_to_tell": 1}, "mean_difference": -0.0167, "mean_absolute_difference_as_percent_of_the_mean_size": 1.3, "mean_absolute_difference_in_changes_between_members_as_percent_of_their_mean_size": 5.5}}}, {"quantity": "the threshold at 0 K of dissociative ionisation, in eV", "methods_and_checks": ["A threshold is the least energy that an electron has to bring for the parts at rest, with no barrier or resonance calculated, and a negative one means that the step gives out energy. Single points in PySCF, in a triple-zeta basis with diffuse functions (quadruple zeta for CCSD(T)), on ωB97X-D3(BJ) structures, with a shared spin–orbit shift and, unless the value is vertical, zero-point energy. A member may never have been made. Each ion has the lowest form that any start reached. Other isomers weren't searched for, and may lie lower. The check that follows covers only the members that are marked as within it. On 16 measured thresholds of dissociative ionisation (of halomethanes, three hydrides and three carbonyls), ωB97M-V is off by a mean of 0.25 eV (2.1%), which passes the limit of 3% that was set beforehand, as do its trends."], "members": [{"member": "e⁻ + Mg(NH2)(NHtBu) → Mg(NH2)⁺ + NHtBu + 2 e⁻", "ωB97M-V": 10.39, "PBE0-D3(BJ)": 10.32, "r²SCAN-D4": 10.25, "B2GP-PLYP-D3(BJ)": 10.44, "CCSD(T)": 10.5}, {"member": "e⁻ + Se(NH2)(NHtBu) → Se(NH2)⁺ + NHtBu + 2 e⁻", "note": "In ωB97M-V, Se(NH2)⁺ is a mixture of spins (⟨S²⟩ is 0.27, against 0.00 for a pure singlet), and no energy is corrected for that.", "ωB97M-V": 10.69, "PBE0-D3(BJ)": 10.7, "r²SCAN-D4": 10.58, "B2GP-PLYP-D3(BJ)": 10.71, "CCSD(T)": 10.72}, {"member": "e⁻ + Te(NH2)(NHtBu) → Te(NH2)⁺ + NHtBu + 2 e⁻", "note": "The methods disagree on the spin of Te(NH2)⁺: the singlet is lower in ωB97M-V, by up to 0.02 eV. The relaxed Te(NH2)⁺ is taken as the triplet in every method.", "ωB97M-V": 10.28, "PBE0-D3(BJ)": 10.19, "r²SCAN-D4": 10.01, "B2GP-PLYP-D3(BJ)": 10.23, "CCSD(T)": 10.34}], "agreement": {"margin": 0.05, "all methods": {"on_each_member's_sign": {"agree": 3, "disagree": 0}, "on_each_pair's_order": {"agree": 3, "disagree": 0}}, "PBE0-D3(BJ) against ωB97M-V": {"on_each_member's_sign": {"agree": 3, "disagree": 0}, "on_each_pair's_order": {"agree": 3, "disagree": 0}, "mean_difference": -0.05, "mean_absolute_difference_as_percent_of_the_mean_size": 0.5, "mean_absolute_difference_in_changes_between_members_as_percent_of_their_mean_size": 24.4}, "r²SCAN-D4 against ωB97M-V": {"on_each_member's_sign": {"agree": 3, "disagree": 0}, "on_each_pair's_order": {"agree": 3, "disagree": 0}, "mean_difference": -0.173, "mean_absolute_difference_as_percent_of_the_mean_size": 1.7, "mean_absolute_difference_in_changes_between_members_as_percent_of_their_mean_size": 39.0}, "B2GP-PLYP-D3(BJ) against ωB97M-V": {"on_each_member's_sign": {"agree": 3, "disagree": 0}, "on_each_pair's_order": {"agree": 3, "disagree": 0}, "mean_difference": 0.00667, "mean_absolute_difference_as_percent_of_the_mean_size": 0.4, "mean_absolute_difference_in_changes_between_members_as_percent_of_their_mean_size": 24.4}, "CCSD(T) against ωB97M-V": {"on_each_member's_sign": {"agree": 3, "disagree": 0}, "on_each_pair's_order": {"agree": 3, "disagree": 0}, "mean_difference": 0.0667, "mean_absolute_difference_as_percent_of_the_mean_size": 0.6, "mean_absolute_difference_in_changes_between_members_as_percent_of_their_mean_size": 19.5}}}, {"quantity": "the threshold at 0 K of dissociative attachment, with the electron on what remains, in eV", "methods_and_checks": ["A threshold is the least energy that an electron has to bring for the parts at rest, with no barrier or resonance calculated, and a negative one means that the step gives out energy. Single points in PySCF, in a triple-zeta basis with diffuse functions (quadruple zeta for CCSD(T)), on ωB97X-D3(BJ) structures, with a shared spin–orbit shift and, unless the value is vertical, zero-point energy. A member may never have been made. Each ion has the lowest form that any start reached. Other isomers weren't searched for, and may lie lower. Thresholds of attachment aren't checked against measurements."], "members": [{"member": "e⁻ + Mg(NH2)(NHtBu) → Mg(NH2)⁻ + NHtBu", "ωB97M-V": 2.32, "PBE0-D3(BJ)": 2.13, "r²SCAN-D4": 2.15, "B2GP-PLYP-D3(BJ)": 2.37, "CCSD(T)": 2.33}, {"member": "e⁻ + Se(NH2)(NHtBu) → Se(NH2)⁻ + NHtBu", "ωB97M-V": 0.84, "PBE0-D3(BJ)": 0.85, "r²SCAN-D4": 0.71, "B2GP-PLYP-D3(BJ)": 0.86, "CCSD(T)": 0.83}, {"member": "e⁻ + Te(NH2)(NHtBu) → Te(NH2)⁻ + NHtBu", "ωB97M-V": 0.58, "PBE0-D3(BJ)": 0.57, "r²SCAN-D4": 0.43, "B2GP-PLYP-D3(BJ)": 0.64, "CCSD(T)": 0.59}], "agreement": {"margin": 0.05, "all methods": {"on_each_member's_sign": {"agree": 3, "disagree": 0}, "on_each_pair's_order": {"agree": 3, "disagree": 0}}, "PBE0-D3(BJ) against ωB97M-V": {"on_each_member's_sign": {"agree": 3, "disagree": 0}, "on_each_pair's_order": {"agree": 3, "disagree": 0}, "mean_difference": -0.0633, "mean_absolute_difference_as_percent_of_the_mean_size": 5.6, "mean_absolute_difference_in_changes_between_members_as_percent_of_their_mean_size": 11.5}, "r²SCAN-D4 against ωB97M-V": {"on_each_member's_sign": {"agree": 3, "disagree": 0}, "on_each_pair's_order": {"agree": 3, "disagree": 0}, "mean_difference": -0.15, "mean_absolute_difference_as_percent_of_the_mean_size": 12.0, "mean_absolute_difference_in_changes_between_members_as_percent_of_their_mean_size": 2.3}, "B2GP-PLYP-D3(BJ) against ωB97M-V": {"on_each_member's_sign": {"agree": 3, "disagree": 0}, "on_each_pair's_order": {"agree": 3, "disagree": 0}, "mean_difference": 0.0433, "mean_absolute_difference_as_percent_of_the_mean_size": 3.5, "mean_absolute_difference_in_changes_between_members_as_percent_of_their_mean_size": 2.3}, "CCSD(T) against ωB97M-V": {"on_each_member's_sign": {"agree": 3, "disagree": 0}, "on_each_pair's_order": {"agree": 3, "disagree": 0}, "mean_difference": 0.00333, "mean_absolute_difference_as_percent_of_the_mean_size": 0.8, "mean_absolute_difference_in_changes_between_members_as_percent_of_their_mean_size": 1.1}}}]}